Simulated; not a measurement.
{"formula": "AgAlTeSe", "space_group": "I2_12_12_1", "property": "point defect", "of": {"defect": "Sr on Ag's site"}, "method": {"name": "r²SCAN+rVV10 supercell at one k-point, searched from several starting structures in PBEsol, corrected for its size, and set against HSE06's band edges", "program": "VASP 6.6.1, with our DFT code for the band edges and the permittivity, and pydefect 0.10.1 for the correction"}, "notes": ["Charges from +1 to −1 were calculated, in a supercell of 48 atoms whose images lie 11.4 Å apart. There, at one mean-value k-point, away from Γ, VASP relaxed eleven defect structures with PBEsol, and then, with r²SCAN+rVV10, the best at each charge that the defect held. A relaxation stops, often at its first step in the second functional, once it is predicted to gain under 4 meV more in the first or 8 meV in the second, and that gain is counted. One that runs out of steps may have up to 50 meV left. The size correction (after Kumagai and Oba) uses a static permittivity of 8.8 to 9.2 by axis.", "Only the nearest neighbours are listed, so longer bonds may be left out.", "The remaining notes are on the crystal's structure and ground state.", "r²SCAN+rVV10 puts Cu's and Ag's filled d levels too high, so such a compound's gap is typically 0.6 to 1.1 eV too narrow, and can close.", "With spin–orbit coupling a gap in r²SCAN+rVV10 is usually too narrow, so it needn't be nearer the real one than the gap without."], "structure": {"cell": {"a": 6.078, "b": 6.281, "c": 11.382}, "sites": [["Ag", "4c", 0, 0.25, 0.1107], ["Al", "4c", 0, 0.25, 0.6164], ["Te", "4a", 0.7328, 0, 0.25], ["Se", "4b", 0.25, 0.9593, 0]], "relaxed_in": "r²SCAN+rVV10", "starting_structure": "a calculated one, made by putting other elements into a structure from the Materials Project or the Crystallography Open Database and relaxing it with the learned potential PET-OMat"}, "values": {"host_band_gap_eV": 2.07, "stable_charges": [1, 0], "transition_levels": [{"charges": "+1/0", "above_valence_band_eV": 2.04, "below_conduction_band_eV": 0.03, "kind": "shallow donor"}], "formation_energy_with_fermi_level_at_valence_band_top_eV": {"+1": 0.49, "0": 2.53, "-1": 5.04}, "formation_energy_with_fermi_level_in_mid_gap_eV": 1.52, "growth_for_these_energies": {"favours_the_defect": "most", "chemical_potentials_from_elements_at_0_K_eV": {"Sr": -4.37, "Ag": 0.0}, "in_equilibrium_with": ["the phases into which the crystal would decompose, in its place", "elemental Ag", "solid AgAlTe₂ from the Materials Project", "solid Ag₂Te from our own calculations", "solid Al₂Se₃ (structure by analogy)", "solid SrAl₂Se₄ from the Materials Project"]}}, "ground_state": {"method": "r²SCAN+rVV10", "program": "our DFT code", "energy_above_hull_meV_per_atom": 27, "magnetic_order": "none"}, "notes_on_the_results": {"notes": ["Aligned by the mean electrostatic potential, HSE06's valence-band top lies 0.36 eV below r²SCAN+rVV10's, and its conduction-band bottom 0.14 eV above r²SCAN+rVV10's, whose gap is 1.57 eV with the supercell's settings. These values leave out spin–orbit coupling, which narrows the ground state's gap by 0.14 eV. Unless it is said below, a deep level stays put while those edges move, so its depth changes by that edge's shift.", "The level (+1/0) is shallow: no deeper state of its electron was found by a search that began in PBEsol, and a hydrogen-like model with a calculated band mass of 0.18 free-electron masses binds it by roughly 0.03 eV. No negative state was found to be stable in the gap (though the crossing (+1/−1) lies only 0.21 eV inside the conduction band).", "At a charge of +1, it has 2 Se at 2.88 Å and 2 Te at 3.22 Å, where Ag had 2 Se at 2.69 Å and 2 Te at 2.76 Å, and lies 0.8 Å off the site.", "At a charge of −1 it or the atoms near it can rearrange, but the best such structure that was found misses being stable by 0.45 eV where it comes nearest: it has 2 Se at 2.87 to 2.98 Å, 1 Al at 3.13 Å and 4 Te at 3.27 to 3.65 Å, where Ag had 2 Se at 2.69 Å and 2 Te at 2.76 Å, and lies 1.1 Å off the site, and 2 Se atoms have moved 0.7 to 0.9 Å away from the defect's site.", "These energies put the crystal 27 meV per atom above its competing phases of other formulas, which is within the functional's error, so it is taken as level with them, which narrows the chemical potentials' range or fixes them."], "on_the_method": {"known_error": "Twenty donors' levels were 0.15 eV from measured ones on average, but the seven deeper than 0.1 eV were 0.4 off and the worst 1.4; formation energies were 0.5 eV off for Schottky and Frenkel pairs, nearly all in halides, and a like calculation of neutral oxygen vacancies was 0.8 eV off."}}, "run_times": {"this_property": ["Our DFT code, r²SCAN single point, 2 runs (8 atoms): 12 s (48 k-points) and 19 s (180 k-points) on 4 vCPUs (AMD EPYC).", "Our DFT code, r²SCAN single point with band energies, 2 runs (8 atoms, 48 k-points): 9 s (bands at 4 k-points) and 21 s (bands at 76 k-points) on 4 vCPUs (AMD EPYC).", "Our DFT code, HSE06 single point with band energies (8 atoms, 48 k-points, bands at 2 k-points): 57 s on 16 vCPUs (AMD EPYC).", "Our DFT code, r²SCAN single point with band energies (8 atoms, 5×5×5 k-mesh, bands at 4 k-points): 12 s on 4 vCPUs (AMD EPYC).", "Our DFT code, r²SCAN DFPT Γ-point phonons, permittivity and Born charges with their ground state (8 atoms, 72 k-points, 6×6×6 k-mesh for the density and further k-points of its own for the field's response): 56 s on 16 vCPUs (AMD EPYC).", "pydefect, finite-size charge corrections, 10 runs: 2 to 3 s each on 4 vCPUs (Intel Xeon), summing to 25 s.", "Its runs, timed or not, include those on the perfect crystal, and any on an element, but not those behind its hull of competing phases."]}}